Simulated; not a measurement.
{"formula": "CrPaGe2O8", "space_group": "I-4m2", "property": "Bader charges", "method": {"name": "r²SCAN+U (U = 1 eV on Cr), with Bader's analysis of the density", "program": "our DFT code", "known_error": "In our tests on over 100 crystals, our DFT code's and VASP's mean charges of an element differed by 0.01 e in the median, and by about 0.3 e at most, in perchlorates, where our DFT code's match a calculation with all the electrons."}, "notes": ["Sites are numbered by element in the order of the structure's list, and are given only where an element's atoms differ by 0.05 e or more.", "A Bader charge is not an oxidation state: in a salt it's usually smaller, and in an alloy it also counts how the atoms share the space.", "Our own script averages the atoms' charges, and gives any maximum of the density on a bond between two like atoms of a non-metal or metalloid to those atoms.", "The values leave out spin–orbit coupling.", "The remaining notes are on the crystal's structure and ground state.", "Few compounds of Pa have been made, so a missing competing phase is likelier than usual.", "In our tests on oxides, the gap in r²SCAN with a U missed measured ones by 0.5 eV on average, and was about as often too wide as too narrow.", "r²SCAN+U can choose the wrong magnetic order, or give one to a crystal that really has none."], "structure": {"cell": {"a": 6.725, "c": 6.438}, "sites": [["Cr", "2a", 0, 0, 0], ["Pa", "2c", 0, 0.5, 0.25], ["Ge", "2b", 0, 0, 0.5], ["Ge", "2d", 0, 0.5, 0.75], ["O", "8i", 0.1849, 0, 0.6865], ["O", "8i", 0.3059, 0, 0.063]], "relaxed_in": "r²SCAN+U (U = 1 eV on Cr)", "starting_structure": "a calculated one from the Alexandria database"}, "values": {"mean_charges_e": {"Cr": 2.01, "Pa": 3.12, "Ge": 2.46, "O": -1.26}, "charges_of_unlike_sites_e": {"Ge1": 2.5, "Ge2": 2.43}, "mean_basin_volumes_Å3": {"Cr": 8.4, "Pa": 14.2, "Ge": 8.0, "O": 13.4}}, "ground_state": {"method": "r²SCAN+U", "program": "our DFT code", "energy_above_hull_meV_per_atom": 216, "magnetic_order": "antiferromagnetic"}, "run_times": {"this_property": ["Our DFT code, r²SCAN+U single point with Bader charges (24 atoms, 128 k-points, spin-polarised): 31 s on 16 vCPUs (Intel Xeon)."]}}